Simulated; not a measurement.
{"formula": "Cs3Y2(NH2)9", "space_group": "R-3c", "property": "infrared spectrum", "method": {"name": "r²SCAN, from the harmonic vibrations at Γ and the Born charges", "program": "dft", "known_error": "In our tests of r²SCAN on 200 measured infrared and Raman lines of 41 crystals, half of the frequencies were within 1.6% and nine in ten within 7%, soft ones worst, but no intensity was compared with a measurement."}, "notes": ["By symmetry, the optical modes are 15A1g + 32Eg, seen in Raman spectra alone; 16A2u + 31Eu, seen in infrared spectra alone; and 15A1u + 17A2g, seen in neither.", "Only a few kinds of bond are examined in naming a mode's motion, so it may also stretch others.", "The lines are at their harmonic, transverse frequencies, and a negative one is imaginary. Stability away from Γ wasn't calculated. Intensities are areas, averaged over directions and for a mole of the formula as it's written. A relative one has the largest as 100, and is null where symmetry forbids the line. Brackets give the direction of the field that is absorbed. Only the main shares of the kinetic energy are given.", "Harmonic stretches of bonds to H lie several per cent above the real ones.", "The remaining notes are on the crystal's structure and ground state.", "The gap in r²SCAN is typically 20 to 30% too narrow, by our tests."], "caution": "Some of these results are doubtful; see the notes after them.", "structure": {"cell": {"a": 12.232, "c": 18.064}, "sites": [["Cs", "18e", 0.3586, 0, 0.25], ["Y", "12c", 0, 0, 0.1537], ["N", "18e", 0.8564, 0, 0.25], ["N", "36f", 0.0068, 0.163, 0.4152], ["H", "36f", -0.0051, 0.2388, 0.4088], ["H", "36f", 0.0495, 0.1748, 0.4653], ["H", "36f", 0.0732, 0.2319, 0.7604]], "relaxed_in": "r²SCAN", "starting_structure": "a calculated one from the Materials Project"}, "values": {"infrared_active_lines": 47, "strongest_line_cm-1": null, "as_calculated_for_the_unstable_structure": {"strongest_line_cm-1": 418, "its_intensity_km_per_mol": 848, "total_intensity_km_per_mol": 7588, "highest_polar_longitudinal_frequency_cm-1": 3553, "lines": [{"frequency_cm-1": -225, "symmetry": "A2u (∥ c)", "relative_intensity": 25, "raman_active": false, "kinetic_energy": "H 91%", "motion": "turns NH₂ groups"}, {"frequency_cm-1": -184, "symmetry": "Eu (⊥ c)", "relative_intensity": 43, "raman_active": false, "kinetic_energy": "H 85%", "motion": "turns NH₂ groups"}, {"frequency_cm-1": -167, "symmetry": "A2g", "relative_intensity": null, "raman_active": false, "kinetic_energy": "H 88%", "motion": "turns NH₂ groups"}, {"frequency_cm-1": -161, "symmetry": "Eg", "relative_intensity": null, "raman_active": true, "kinetic_energy": "H 87%", "motion": "turns NH₂ groups"}, {"frequency_cm-1": 38, "symmetry": "Eg", "relative_intensity": null, "raman_active": true, "kinetic_energy": "Cs 73%, Y 17%"}, {"frequency_cm-1": 40, "symmetry": "A1g", "relative_intensity": null, "raman_active": true, "kinetic_energy": "Cs 98%"}, {"frequency_cm-1": 42, "symmetry": "Eu (⊥ c)", "relative_intensity": 0, "raman_active": false, "kinetic_energy": "Cs 98%"}, {"frequency_cm-1": 43, "symmetry": "A2g", "relative_intensity": null, "raman_active": false, "kinetic_energy": "Cs 82%"}, {"frequency_cm-1": 45, "symmetry": "Eg", "relative_intensity": null, "raman_active": true, "kinetic_energy": "Cs 86%"}, {"frequency_cm-1": 46, "symmetry": "A2u (∥ c)", "relative_intensity": 1, "raman_active": false, "kinetic_energy": "Cs 97%"}, {"frequency_cm-1": 49, "symmetry": "Eu (⊥ c)", "relative_intensity": 6, "raman_active": false, "kinetic_energy": "Cs 90%"}, {"frequency_cm-1": 50, "symmetry": "A1u", "relative_intensity": null, "raman_active": false, "kinetic_energy": "Cs 98%"}, {"frequency_cm-1": 51, "symmetry": "Eg", "relative_intensity": null, "raman_active": true, "kinetic_energy": "Cs 96%"}, {"frequency_cm-1": 59, "symmetry": "A2g", "relative_intensity": null, "raman_active": false, "kinetic_energy": "Y 45%, Cs 37%"}, {"frequency_cm-1": 63, "symmetry": "A2u (∥ c)", "relative_intensity": 7, "raman_active": false, "kinetic_energy": "Cs 45%, Y 34%, N 18%"}, {"frequency_cm-1": 70, "symmetry": "A2g", "relative_intensity": null, "raman_active": false, "kinetic_energy": "Cs 72%"}, {"frequency_cm-1": 73, "symmetry": "Eu (⊥ c)", "relative_intensity": 19, "raman_active": false, "kinetic_energy": "Cs 47%, Y 28%, N 22%"}, {"frequency_cm-1": 77, "symmetry": "Eg", "relative_intensity": null, "raman_active": true, "kinetic_energy": "Y 41%, Cs 34%, N 18%"}, {"frequency_cm-1": 89, "symmetry": "Eu (⊥ c)", "relative_intensity": 2, "raman_active": false, "kinetic_energy": "Y 55%, N 34%"}, {"frequency_cm-1": 92, "symmetry": "Eg", "relative_intensity": null, "raman_active": true, "kinetic_energy": "Y 66%, N 26%"}, {"frequency_cm-1": 97, "symmetry": "A2g", "relative_intensity": null, "raman_active": false, "kinetic_energy": "N 91%", "motion": "shifts NH₂ groups"}, {"frequency_cm-1": 107, "symmetry": "Eg", "relative_intensity": null, "raman_active": true, "kinetic_energy": "N 87%", "motion": "shifts NH₂ groups"}, {"frequency_cm-1": 112, "symmetry": "Eu (⊥ c)", "relative_intensity": 20, "raman_active": false, "kinetic_energy": "N 76%", "motion": "shifts NH₂ groups"}, {"frequency_cm-1": 114, "symmetry": "A2u (∥ c)", "relative_intensity": 7, "raman_active": false, "kinetic_energy": "N 92%", "motion": "shifts NH₂ groups"}, {"frequency_cm-1": 114, "symmetry": "Eg", "relative_intensity": null, "raman_active": true, "kinetic_energy": "N 81%", "motion": "shifts NH₂ groups"}, {"frequency_cm-1": 118, "symmetry": "A1u", "relative_intensity": null, "raman_active": false, "kinetic_energy": "N 87%", "motion": "shifts NH₂ groups"}, {"frequency_cm-1": 126, "symmetry": "A1g", "relative_intensity": null, "raman_active": true, "kinetic_energy": "N 93%", "motion": "shifts NH₂ groups"}, {"frequency_cm-1": 132, "symmetry": "Eu (⊥ c)", "relative_intensity": 3, "raman_active": false, "kinetic_energy": "N 76%", "motion": "shifts NH₂ groups"}, {"frequency_cm-1": 142, "symmetry": "A1u", "relative_intensity": null, "raman_active": false, "kinetic_energy": "N 69%, Y 20%", "motion": "shifts NH₂ groups"}, {"frequency_cm-1": 147, "symmetry": "A2u (∥ c)", "relative_intensity": 18, "raman_active": false, "kinetic_energy": "N 87%", "motion": "shifts NH₂ groups"}, {"frequency_cm-1": 149, "symmetry": "A1g", "relative_intensity": null, "raman_active": true, "kinetic_energy": "N 46%, Y 45%"}, {"frequency_cm-1": 154, "symmetry": "A2g", "relative_intensity": null, "raman_active": false, "kinetic_energy": "N 91%", "motion": "shifts NH₂ groups"}, {"frequency_cm-1": 171, "symmetry": "Eg", "relative_intensity": null, "raman_active": true, "kinetic_energy": "N 77%", "motion": "shifts NH₂ groups"}, {"frequency_cm-1": 174, "symmetry": "Eu (⊥ c)", "relative_intensity": 40, "raman_active": false, "kinetic_energy": "N 81%", "motion": "shifts NH₂ groups"}, {"frequency_cm-1": 176, "symmetry": "A2u (∥ c)", "relative_intensity": 9, "raman_active": false, "kinetic_energy": "N 70%, H 18%", "motion": "shifts NH₂ groups"}, {"frequency_cm-1": 180, "symmetry": "Eu (⊥ c)", "relative_intensity": 14, "raman_active": false, "kinetic_energy": "N 79%", "motion": "shifts NH₂ groups"}, {"frequency_cm-1": 184, "symmetry": "Eg", "relative_intensity": null, "raman_active": true, "kinetic_energy": "N 89%", "motion": "shifts NH₂ groups"}, {"frequency_cm-1": 197, "symmetry": "A2g", "relative_intensity": null, "raman_active": false, "kinetic_energy": "N 72%, H 21%", "motion": "shifts NH₂ groups"}, {"frequency_cm-1": 198, "symmetry": "A1u", "relative_intensity": null, "raman_active": false, "kinetic_energy": "Y 56%, N 30%"}, {"frequency_cm-1": 207, "symmetry": "A1g", "relative_intensity": null, "raman_active": true, "kinetic_energy": "N 52%, Y 29%, H 19%", "motion": "shifts NH₂ groups"}, {"frequency_cm-1": 223, "symmetry": "Eg", "relative_intensity": null, "raman_active": true, "kinetic_energy": "N 72%, H 23%", "motion": "shifts NH₂ groups"}, {"frequency_cm-1": 225, "symmetry": "Eu (⊥ c)", "relative_intensity": 10, "raman_active": false, "kinetic_energy": "N 70%, H 25%", "motion": "shifts NH₂ groups"}, {"frequency_cm-1": 273, "symmetry": "Eu (⊥ c)", "relative_intensity": 6, "raman_active": false, "kinetic_energy": "N 79%, H 17%", "motion": "shifts NH₂ groups"}, {"frequency_cm-1": 277, "symmetry": "Eg", "relative_intensity": null, "raman_active": true, "kinetic_energy": "N 79%, H 18%", "motion": "shifts NH₂ groups"}, {"frequency_cm-1": 296, "symmetry": "A2u (∥ c)", "relative_intensity": 95, "raman_active": false, "kinetic_energy": "N 66%, Y 23%", "motion": "shifts NH₂ groups"}, {"frequency_cm-1": 309, "symmetry": "A2g", "relative_intensity": null, "raman_active": false, "kinetic_energy": "N 70%, Y 22%", "motion": "shifts NH₂ groups"}, {"frequency_cm-1": 312, "symmetry": "Eu (⊥ c)", "relative_intensity": 45, "raman_active": false, "kinetic_energy": "N 75%", "motion": "shifts NH₂ groups"}, {"frequency_cm-1": 313, "symmetry": "Eg", "relative_intensity": null, "raman_active": true, "kinetic_energy": "N 69%, H 20%", "motion": "shifts NH₂ groups"}, {"frequency_cm-1": 340, "symmetry": "A1u", "relative_intensity": null, "raman_active": false, "kinetic_energy": "H 58%, N 38%", "motion": "turns NH₂ groups"}, {"frequency_cm-1": 344, "symmetry": "A1g", "relative_intensity": null, "raman_active": true, "kinetic_energy": "N 59%, H 28%", "motion": "shifts NH₂ groups"}, {"frequency_cm-1": 344, "symmetry": "A2g", "relative_intensity": null, "raman_active": false, "kinetic_energy": "H 95%", "motion": "turns NH₂ groups"}, {"frequency_cm-1": 349, "symmetry": "Eg", "relative_intensity": null, "raman_active": true, "kinetic_energy": "N 49%, H 47%"}, {"frequency_cm-1": 359, "symmetry": "Eu (⊥ c)", "relative_intensity": 27, "raman_active": false, "kinetic_energy": "N 63%, H 29%", "motion": "shifts NH₂ groups"}, {"frequency_cm-1": 359, "symmetry": "A2u (∥ c)", "relative_intensity": 68, "raman_active": false, "kinetic_energy": "H 93%", "motion": "turns NH₂ groups"}, {"frequency_cm-1": 362, "symmetry": "Eg", "relative_intensity": null, "raman_active": true, "kinetic_energy": "N 48%, H 44%", "motion": "stretches Y–N"}, {"frequency_cm-1": 366, "symmetry": "A1u", "relative_intensity": null, "raman_active": false, "kinetic_energy": "H 54%, N 45%"}, {"frequency_cm-1": 370, "symmetry": "Eu (⊥ c)", "relative_intensity": 4, "raman_active": false, "kinetic_energy": "H 56%, N 39%"}, {"frequency_cm-1": 375, "symmetry": "A1g", "relative_intensity": null, "raman_active": true, "kinetic_energy": "H 83%, N 16%", "motion": "turns NH₂ groups"}, {"frequency_cm-1": 385, "symmetry": "Eu (⊥ c)", "relative_intensity": 64, "raman_active": false, "kinetic_energy": "H 88%", "motion": "turns NH₂ groups"}, {"frequency_cm-1": 389, "symmetry": "Eg", "relative_intensity": null, "raman_active": true, "kinetic_energy": "H 60%, N 35%", "motion": "turns NH₂ groups"}, {"frequency_cm-1": 400, "symmetry": "A1u", "relative_intensity": null, "raman_active": false, "kinetic_energy": "H 64%, N 27%", "motion": "turns NH₂ groups"}, {"frequency_cm-1": 402, "symmetry": "Eg", "relative_intensity": null, "raman_active": true, "kinetic_energy": "H 80%, N 18%", "motion": "turns NH₂ groups"}, {"frequency_cm-1": 411, "symmetry": "Eu (⊥ c)", "relative_intensity": 0, "raman_active": false, "kinetic_energy": "H 68%, N 30%", "motion": "turns NH₂ groups"}, {"frequency_cm-1": 415, "symmetry": "A2u (∥ c)", "relative_intensity": 47, "raman_active": false, "kinetic_energy": "H 78%, N 22%", "motion": "turns NH₂ groups"}, {"frequency_cm-1": 418, "symmetry": "Eu (⊥ c)", "relative_intensity": 100, "raman_active": false, "kinetic_energy": "H 85%", "motion": "turns NH₂ groups"}, {"frequency_cm-1": 421, "symmetry": "Eg", "relative_intensity": null, "raman_active": true, "kinetic_energy": "H 84%", "motion": "turns NH₂ groups"}, {"frequency_cm-1": 422, "symmetry": "A1g", "relative_intensity": null, "raman_active": true, "kinetic_energy": "H 82%", "motion": "turns NH₂ groups"}, {"frequency_cm-1": 430, "symmetry": "A2u (∥ c)", "relative_intensity": 1, "raman_active": false, "kinetic_energy": "N 72%, H 27%", "motion": "shifts NH₂ groups"}, {"frequency_cm-1": 430, "symmetry": "A2g", "relative_intensity": null, "raman_active": false, "kinetic_energy": "N 77%, H 20%", "motion": "shifts NH₂ groups"}, {"frequency_cm-1": 438, "symmetry": "A1g", "relative_intensity": null, "raman_active": true, "kinetic_energy": "H 50%, N 44%"}, {"frequency_cm-1": 440, "symmetry": "A2g", "relative_intensity": null, "raman_active": false, "kinetic_energy": "H 93%", "motion": "turns NH₂ groups"}, {"frequency_cm-1": 444, "symmetry": "Eu (⊥ c)", "relative_intensity": 41, "raman_active": false, "kinetic_energy": "H 74%, N 22%", "motion": "turns NH₂ groups"}, {"frequency_cm-1": 444, "symmetry": "A1u", "relative_intensity": null, "raman_active": false, "kinetic_energy": "H 97%", "motion": "turns NH₂ groups"}, {"frequency_cm-1": 463, "symmetry": "A1g", "relative_intensity": null, "raman_active": true, "kinetic_energy": "H 66%, N 34%", "motion": "turns NH₂ groups"}, {"frequency_cm-1": 463, "symmetry": "Eg", "relative_intensity": null, "raman_active": true, "kinetic_energy": "H 74%, N 19%", "motion": "turns NH₂ groups"}, {"frequency_cm-1": 466, "symmetry": "A1u", "relative_intensity": null, "raman_active": false, "kinetic_energy": "N 67%, H 29%", "motion": "shifts NH₂ groups"}, {"frequency_cm-1": 475, "symmetry": "Eg", "relative_intensity": null, "raman_active": true, "kinetic_energy": "H 79%, N 17%", "motion": "turns NH₂ groups"}, {"frequency_cm-1": 488, "symmetry": "A2g", "relative_intensity": null, "raman_active": false, "kinetic_energy": "H 94%", "motion": "turns NH₂ groups"}, {"frequency_cm-1": 488, "symmetry": "Eu (⊥ c)", "relative_intensity": 9, "raman_active": false, "kinetic_energy": "H 80%, N 15%", "motion": "turns NH₂ groups"}, {"frequency_cm-1": 496, "symmetry": "Eu (⊥ c)", "relative_intensity": 9, "raman_active": false, "kinetic_energy": "H 94%", "motion": "turns NH₂ groups"}, {"frequency_cm-1": 502, "symmetry": "A2u (∥ c)", "relative_intensity": 41, "raman_active": false, "kinetic_energy": "H 91%", "motion": "turns NH₂ groups"}, {"frequency_cm-1": 513, "symmetry": "Eg", "relative_intensity": null, "raman_active": true, "kinetic_energy": "H 90%", "motion": "turns NH₂ groups"}, {"frequency_cm-1": 515, "symmetry": "A1g", "relative_intensity": null, "raman_active": true, "kinetic_energy": "H 91%", "motion": "turns NH₂ groups"}, {"frequency_cm-1": 521, "symmetry": "A2g", "relative_intensity": null, "raman_active": false, "kinetic_energy": "H 91%", "motion": "turns NH₂ groups"}, {"frequency_cm-1": 526, "symmetry": "Eu (⊥ c)", "relative_intensity": 24, "raman_active": false, "kinetic_energy": "H 97%", "motion": "turns NH₂ groups"}, {"frequency_cm-1": 559, "symmetry": "Eu (⊥ c)", "relative_intensity": 12, "raman_active": false, "kinetic_energy": "H 89%", "motion": "turns NH₂ groups"}, {"frequency_cm-1": 572, "symmetry": "Eg", "relative_intensity": null, "raman_active": true, "kinetic_energy": "H 97%", "motion": "turns NH₂ groups"}, {"frequency_cm-1": 574, "symmetry": "Eg", "relative_intensity": null, "raman_active": true, "kinetic_energy": "H 98%", "motion": "turns NH₂ groups"}, {"frequency_cm-1": 580, "symmetry": "A2u (∥ c)", "relative_intensity": 0, "raman_active": false, "kinetic_energy": "H 98%", "motion": "turns NH₂ groups"}, {"frequency_cm-1": 603, "symmetry": "A1u", "relative_intensity": null, "raman_active": false, "kinetic_energy": "H 98%", "motion": "turns NH₂ groups"}, {"frequency_cm-1": 1520, "symmetry": "Eg", "relative_intensity": null, "raman_active": true, "kinetic_energy": "H 92%", "motion": "bends NH₂ groups"}, {"frequency_cm-1": 1520, "symmetry": "A1u", "relative_intensity": null, "raman_active": false, "kinetic_energy": "H 92%", "motion": "bends NH₂ groups"}, {"frequency_cm-1": 1528, "symmetry": "Eu (⊥ c)", "relative_intensity": 17, "raman_active": false, "kinetic_energy": "H 92%", "motion": "bends NH₂ groups"}, {"frequency_cm-1": 1534, "symmetry": "A2u (∥ c)", "relative_intensity": 9, "raman_active": false, "kinetic_energy": "H 92%", "motion": "bends NH₂ groups"}, {"frequency_cm-1": 1539, "symmetry": "Eg", "relative_intensity": null, "raman_active": true, "kinetic_energy": "H 92%", "motion": "bends NH₂ groups"}, {"frequency_cm-1": 1540, "symmetry": "A1g", "relative_intensity": null, "raman_active": true, "kinetic_energy": "H 92%", "motion": "bends NH₂ groups"}, {"frequency_cm-1": 1548, "symmetry": "Eu (⊥ c)", "relative_intensity": 3, "raman_active": false, "kinetic_energy": "H 92%", "motion": "bends NH₂ groups"}, {"frequency_cm-1": 1553, "symmetry": "Eg", "relative_intensity": null, "raman_active": true, "kinetic_energy": "H 92%", "motion": "bends NH₂ groups"}, {"frequency_cm-1": 1557, "symmetry": "Eu (⊥ c)", "relative_intensity": 18, "raman_active": false, "kinetic_energy": "H 92%", "motion": "bends NH₂ groups"}, {"frequency_cm-1": 1558, "symmetry": "A2g", "relative_intensity": null, "raman_active": false, "kinetic_energy": "H 92%", "motion": "bends NH₂ groups"}, {"frequency_cm-1": 1566, "symmetry": "A1g", "relative_intensity": null, "raman_active": true, "kinetic_energy": "H 92%", "motion": "bends NH₂ groups"}, {"frequency_cm-1": 1569, "symmetry": "A1u", "relative_intensity": null, "raman_active": false, "kinetic_energy": "H 92%", "motion": "bends NH₂ groups"}, {"frequency_cm-1": 3417, "symmetry": "A2g", "relative_intensity": null, "raman_active": false, "kinetic_energy": "H 95%", "motion": "stretches N–H"}, {"frequency_cm-1": 3417, "symmetry": "A1g", "relative_intensity": null, "raman_active": true, "kinetic_energy": "H 95%", "motion": "stretches N–H"}, {"frequency_cm-1": 3417, "symmetry": "Eu (⊥ c)", "relative_intensity": 7, "raman_active": false, "kinetic_energy": "H 95%", "motion": "stretches N–H"}, {"frequency_cm-1": 3418, "symmetry": "Eu (⊥ c)", "relative_intensity": 8, "raman_active": false, "kinetic_energy": "H 95%", "motion": "stretches N–H"}, {"frequency_cm-1": 3420, "symmetry": "Eg", "relative_intensity": null, "raman_active": true, "kinetic_energy": "H 95%", "motion": "stretches N–H"}, {"frequency_cm-1": 3420, "symmetry": "Eg", "relative_intensity": null, "raman_active": true, "kinetic_energy": "H 95%", "motion": "stretches N–H"}, {"frequency_cm-1": 3420, "symmetry": "A2u (∥ c)", "relative_intensity": 8, "raman_active": false, "kinetic_energy": "H 95%", "motion": "stretches N–H"}, {"frequency_cm-1": 3421, "symmetry": "A1u", "relative_intensity": null, "raman_active": false, "kinetic_energy": "H 95%", "motion": "stretches N–H"}, {"frequency_cm-1": 3441, "symmetry": "Eg", "relative_intensity": null, "raman_active": true, "kinetic_energy": "H 96%", "motion": "stretches N–H symmetrically"}, {"frequency_cm-1": 3441, "symmetry": "A1g", "relative_intensity": null, "raman_active": true, "kinetic_energy": "H 96%", "motion": "stretches N–H symmetrically"}, {"frequency_cm-1": 3441, "symmetry": "Eu (⊥ c)", "relative_intensity": 0, "raman_active": false, "kinetic_energy": "H 96%", "motion": "stretches N–H symmetrically"}, {"frequency_cm-1": 3441, "symmetry": "A1u", "relative_intensity": null, "raman_active": false, "kinetic_energy": "H 96%", "motion": "stretches N–H symmetrically"}, {"frequency_cm-1": 3514, "symmetry": "Eg", "relative_intensity": null, "raman_active": true, "kinetic_energy": "H 92%", "motion": "stretches N–H antisymmetrically"}, {"frequency_cm-1": 3514, "symmetry": "A2g", "relative_intensity": null, "raman_active": false, "kinetic_energy": "H 92%", "motion": "stretches N–H antisymmetrically"}, {"frequency_cm-1": 3514, "symmetry": "Eu (⊥ c)", "relative_intensity": 0, "raman_active": false, "kinetic_energy": "H 92%", "motion": "stretches N–H antisymmetrically"}, {"frequency_cm-1": 3515, "symmetry": "A2u (∥ c)", "relative_intensity": 1, "raman_active": false, "kinetic_energy": "H 92%", "motion": "stretches N–H antisymmetrically"}, {"frequency_cm-1": 3547, "symmetry": "Eg", "relative_intensity": null, "raman_active": true, "kinetic_energy": "H 92%", "motion": "stretches N–H antisymmetrically"}, {"frequency_cm-1": 3547, "symmetry": "A2u (∥ c)", "relative_intensity": 3, "raman_active": false, "kinetic_energy": "H 92%", "motion": "stretches N–H antisymmetrically"}, {"frequency_cm-1": 3547, "symmetry": "Eu (⊥ c)", "relative_intensity": 0, "raman_active": false, "kinetic_energy": "H 92%", "motion": "stretches N–H antisymmetrically"}, {"frequency_cm-1": 3547, "symmetry": "A2g", "relative_intensity": null, "raman_active": false, "kinetic_energy": "H 92%", "motion": "stretches N–H antisymmetrically"}, {"frequency_cm-1": 3553, "symmetry": "Eu (⊥ c)", "relative_intensity": 3, "raman_active": false, "kinetic_energy": "H 93%", "motion": "stretches N–H antisymmetrically"}, {"frequency_cm-1": 3553, "symmetry": "Eg", "relative_intensity": null, "raman_active": true, "kinetic_energy": "H 92%", "motion": "stretches N–H antisymmetrically"}, {"frequency_cm-1": 3553, "symmetry": "A1g", "relative_intensity": null, "raman_active": true, "kinetic_energy": "H 93%", "motion": "stretches N–H antisymmetrically"}, {"frequency_cm-1": 3554, "symmetry": "A1u", "relative_intensity": null, "raman_active": false, "kinetic_energy": "H 93%", "motion": "stretches N–H antisymmetrically"}]}}, "ground_state": {"method": "r²SCAN", "program": "dft", "energy_above_hull_meV_per_atom": 0, "magnetic_order": "none"}, "notes_on_the_results": {"notes": ["The second strongest line, at 296 cm⁻¹, is 95% as strong as the strongest, so a small error could make them change places. No line or strength counts as a value, since the structure is unstable.", "The Born charges, as means over directions and each element's atoms, are 1.28 for Cs, 3.32 for Y, −1.42 for N and 0.13 for H. A line's dipole needn't follow from the mean Born charges, since their principal values run from −1.96 to −0.86 for N and from −0.22 to 0.37 for H.", "An imaginary frequency means that in r²SCAN the crystal would distort along that vibration. Moving the atoms along the vibration at 225i cm⁻¹ would lower the space group to R3c."]}, "run_times": {"this_property": ["r²SCAN DFPT Γ-point phonons, permittivity and Born charges with their ground state (64 atoms, 3×3×3 k-mesh, further k-points of its own for the field's response): 1.8 min on 16 vCPUs (AMD EPYC)."]}}